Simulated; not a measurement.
{"stack_from_the_bottom_up": "Mo(110) | W(110), in a second orientation", "subject": "The electrical resistance and the adhesion of a clean, sharp join of two conductors, as at the floor of a via in a chip's wiring.", "series": ["Sharp joins of Mo and W (what changes is their faces or their orientation, and with those the strains of the match)"], "method": {"structure": "Plane-wave PAW r²SCAN in our DFT code, at 0 K, with a smooth cutoff centred on 450 eV and no spin–orbit coupling. The slab has 90 atoms and 64 Å², with vacuum beyond it and a dipole correction. Its crystals share one plane lattice, at which each bulk was relaxed along the normal. Each lead's outer planes keep that bulk's spacing, and the upper ones move as one block. The rest was relaxed with 12 k-points in the plane and 0.2 eV of Gaussian smearing, without spin.", "search": "The learned potentials PET-MAD-XS and PET-MAD proposed forms, in 405 relaxations and short anneals. Those varied each crystal's translation and twin, and the number of each lead's atoms at its face (by whole formula units), which come from or go to its bulk. 2 of 2 independent searches ended within 0.01 J/m² of PET-MAD's lowest. r²SCAN relaxed 4 forms, and the lowest that kept both leads' crystals whole is given. The faces, their terminations and orientation, and the repeat were chosen, and not searched. The interfaces were kept sharp, so mixing and reaction weren't tried.", "resistance": "Landauer transmission at zero bias between two semi-infinite perfect crystals, from plane-wave PAW DFT in our DFT code, in r²SCAN, PBEsol, LAK (the meta-GGA of Lebeda, Aschebrock and Kümmel) and PBEsol+SOC (with spin–orbit coupling), all on one structure. The junction's potential comes from a slab of 180 atoms, with about 15 Å or more of each crystal, k-points that span 38 Å or more, a Gaussian smearing of 0.1 eV and no search for lower electronic states. Each crystal's potential comes from a bulk run of its own. The plane waves fade out smoothly around 450 eV in r²SCAN, 330 eV in PBEsol, 570 eV in LAK and 330 eV in PBEsol+SOC. The conductance per area, G, is averaged over the electrons' energies at 300 K, with the atoms at rest, and is summed over 74 inequivalent k-points in r²SCAN, on a fixed mesh of 12×12. With G₁ and G₂ the perfect crystals' ballistic conductances, the specific resistance is 1/G − (1/G₁ + 1/G₂)/2, a formula that takes the arriving electrons' directions to be randomised. 1 fΩ m² is 10⁻¹⁵ Ω m².", "adhesion": "The work of adhesion parts two materials. A bare lead is left with a perfect, pure face, for which any atoms come from or go to its bulk. Each half keeps the stack's plane lattice, and was shaken and relaxed by r²SCAN, with no search for reconstructions. The energies are single points with 30 k-points and 0.15 eV of smearing, extrapolated to none, each with a search for lower electronic states, which tries other magnetic orders in r²SCAN only. PBEsol and RPBE use r²SCAN's structures, scaled evenly to their own mean volume of the two leads."}, "checks_and_errors": {"resistance": "This method missed its lab check. On sharp joins of 27 pairs of elemental metals, the main method differed from the resistances measured in cold, mostly sputtered multilayers by a factor of 1.8 on average, with 16 too high, and several off by over threefold. A magnet counted by a quarter of the sum of its two spins' resistances. Without the 4 pairs that mix most in those samples the mean factor was 1.6. Where two pairs' measurements differ by over 75%, it ordered them rightly 83% of the time. Through a layer of h-BN it was many orders of magnitude under the one measurement, whose transferred sheet may not have been in clean contact. We found no usable measurement for a conducting liner, a residue or a compound's join. As a second code, SIESTA with TBtrans repeated 88 of our smaller junctions in PBEsol, on the same structures and by the same formula. Of those, 53 had a liner or residue, and 81 were drawn at random. It gave no result on 2 more. It hadn't finished 2 more. Our DFT code's whole resistance differed from SIESTA's by a median 1.9%, and by at most 17%.", "adhesion": "Works of adhesion missed our lab check, on 12 similar pairs, nearly all with Cu. Clean cells at 0 K differed from the measurements, most of which were made hot, by 99% of their size on average (10 too high).", "our_tests_of_these_stacks": "In 12 stacks, longer leads with refined k-points moved the resistance by under 4%, but by 9% through graphene. In eight, denser k-points moved the work by under 1%. Relaxing 4 Å more of each lead moved the work by up to 3%, and the resistance by up to 4% in six joins and by 5, 9 and 21% through three crystalline films. In 12 joins drawn at random, a search of twice the effort from another seed found a form over 0.01 J/m² lower once, by 0.02 J/m². Another orientation can change both values far more.", "limits": "A real join is often rough, mixed or contaminated. A small repeat has no widely spaced misfit dislocations, and fixes the crystals' orientation and strain."}, "layers_in_r²SCAN": {"lower Mo": {"crystal": "bcc", "surface_cells": 9, "principal_strains_in_the_plane_percent": [0.3, 0.3], "strain_along_the_normal_percent": -0.3}, "upper W": {"crystal": "bcc", "surface_cells": 9, "principal_strains_in_the_plane_percent": [-0.3, -0.3], "strain_along_the_normal_percent": 0.2, "least_angle_between_its_closest_rows_and_those_of_the_crystal_below_deg": 32}, "atoms_added_to_the_lower_and_the_upper_lead's_perfect_face": [0, 0]}, "resistance": {"by_method": {"r²SCAN": {"specific_resistance_fOhm_m2": 1.45, "conductance_per_fOhm_m2": 0.4005, "perfect_crystal's_ballistic_conductance_per_fOhm_m2": {"lower Mo": 1.15, "upper W": 0.815}, "percent_of_channels_reflected": {"lower Mo": 65.3, "upper W": 50.8}, "percent_that_must_reflect_for_want_of_a_channel_at_the_same_wavevector_of_this_cell": {"lower Mo": 32.0, "upper W": 3.0}, "change_in_the_resistance_on_every_other_k_point_percent": -2.1}, "PBEsol": {"specific_resistance_fOhm_m2": 1.32, "conductance_per_fOhm_m2": 0.435, "perfect_crystal's_ballistic_conductance_per_fOhm_m2": {"lower Mo": 1.2, "upper W": 0.888}, "percent_of_channels_reflected": {"lower Mo": 63.6, "upper W": 51.0}, "percent_that_must_reflect_for_want_of_a_channel_at_the_same_wavevector_of_this_cell": {"lower Mo": 28.0, "upper W": 3.0}, "change_in_the_resistance_on_every_other_k_point_percent": -0.6}, "LAK": {"specific_resistance_fOhm_m2": 1.72, "conductance_per_fOhm_m2": 0.3469, "perfect_crystal's_ballistic_conductance_per_fOhm_m2": {"lower Mo": 1.1, "upper W": 0.706}, "percent_of_channels_reflected": {"lower Mo": 68.4, "upper W": 50.9}, "percent_that_must_reflect_for_want_of_a_channel_at_the_same_wavevector_of_this_cell": {"lower Mo": 37.0, "upper W": 1.0}, "change_in_the_resistance_on_every_other_k_point_percent": 1.9}, "PBEsol+SOC": {"specific_resistance_fOhm_m2": 1.48, "conductance_per_fOhm_m2": 0.3897, "perfect_crystal's_ballistic_conductance_per_fOhm_m2": {"lower Mo": 1.18, "upper W": 0.751}, "percent_of_channels_reflected": {"lower Mo": 66.9, "upper W": 48.1}, "percent_that_must_reflect_for_want_of_a_channel_at_the_same_wavevector_of_this_cell": {"lower Mo": 37.0, "upper W": 1.0}, "change_in_the_resistance_on_every_other_k_point_percent": -0.4}}, "range_across_methods_as_percent_of_their_mean": 27.0, "what_it_adds_to_a_via_of_10_by_10_nm_in_r²SCAN_ohm": 14.5, "specific_resistance_if_the_join_scattered_every_electron_at_random_from_r²SCAN's_leads_fOhm_m2": 1.05}, "adhesion": {"lower Mo | upper W": {"work_of_adhesion_J_m2": {"r²SCAN": 5.32, "PBEsol": 5.51, "RPBE": 4.64}, "work_functions_of_the_parted_faces_in_r²SCAN_eV": {"lower half": 4.51, "upper half": 4.87}}}, "with_copper_for_comparison": {"Cu(111) | Mo(110)": {"specific_resistance_fOhm_m2": {"r²SCAN": 1.46, "PBEsol": 1.39, "LAK": 1.53}, "work_of_adhesion_J_m2": {"r²SCAN": 3.58, "PBEsol": 3.82, "RPBE": 2.85}}, "Cu(111) | W(110)": {"specific_resistance_fOhm_m2": {"r²SCAN": 3.02, "PBEsol": 2.52, "LAK": 4.1, "PBEsol+SOC": 2.96}, "work_of_adhesion_J_m2": {"r²SCAN": 3.84, "PBEsol": 4.06, "RPBE": 3.1}}}, "bonds_and_charges_in_r²SCAN": {"lower Mo | upper W": {"spacing_of_the_two_first_layers_A": 2.23, "their_ranges_of_heights_A": [0.11, 0.03], "pairs_of_the_two_materials": {"Mo-W": {"shortest_A": 2.67, "within_3.48_A": {"per_nm2": 56.7, "mean_A": 2.95}}}, "atoms_at_the_interface": {"lower Mo": {"Mo": {"atoms": 9, "mean_bader_charge_e": 0.05}}, "upper W": {"W": {"atoms": 9, "mean_bader_charge_e": -0.04}}}}, "the leads' deeper relaxed planes": {"lower Mo": {"Mo": {"atoms": 18, "mean_bader_charge_e": 0.0}}, "upper W": {"W": {"atoms": 18, "mean_bader_charge_e": 0.01}}}, "net_bader_charge_e_per_nm2": {"lower Mo": 0.6, "upper W": -0.6}}, "structure": {"about": "The relaxed slab. Its first 18 atoms and its next 18 are perfect crystal, which the lower and the upper lead continue.", "cell_A": [[8.2096, 0.0, 0.0], [2.7365, 7.7401, 0.0], [0.0, 0.0, 34.0]], "atoms_A": [["Mo", 3.649, 5.16, 8.722], ["Mo", 0.0, 0.0, 8.722], ["Mo", 7.297, 2.58, 8.722], ["Mo", 6.385, 5.16, 8.722], ["Mo", 2.737, 0.0, 8.722], ["Mo", 1.824, 2.58, 8.722], ["Mo", 9.122, 5.16, 8.722], ["Mo", 5.473, 0.0, 8.722], ["Mo", 4.561, 2.58, 8.722], ["Mo", 4.561, 6.45, 6.5], ["Mo", 0.912, 1.29, 6.5], ["Mo", 8.21, 3.87, 6.5], ["Mo", 7.297, 6.45, 6.5], ["Mo", 3.649, 1.29, 6.5], ["Mo", 2.737, 3.87, 6.5], ["Mo", 10.034, 6.45, 6.5], ["Mo", 6.385, 1.29, 6.5], ["Mo", 5.473, 3.87, 6.5], ["W", 6.67, 2.136, 24.508], ["W", 7.582, 4.716, 24.508], ["W", 8.494, 7.296, 24.508], ["W", 0.589, 0.416, 24.508], ["W", 1.501, 2.996, 24.508], ["W", 2.413, 5.576, 24.508], ["W", 5.454, 6.436, 24.508], ["W", 3.629, 1.276, 24.508], ["W", 4.542, 3.856, 24.508], ["W", 5.15, 1.706, 26.754], ["W", 6.062, 4.286, 26.754], ["W", 6.974, 6.866, 26.754], ["W", 10.015, 7.726, 26.754], ["W", 8.19, 2.566, 26.754], ["W", 9.102, 5.146, 26.754], ["W", 3.933, 6.006, 26.754], ["W", 2.109, 0.846, 26.754], ["W", 3.021, 3.426, 26.754], ["Mo", 1.895, 2.514, 13.134], ["Mo", 9.117, 5.156, 13.25], ["Mo", 5.409, 0.072, 13.127], ["Mo", 4.591, 2.59, 13.134], ["Mo", 3.671, 5.175, 13.175], ["Mo", 10.826, 7.675, 13.176], ["Mo", 7.415, 2.639, 13.181], ["Mo", 6.363, 5.148, 13.178], ["Mo", 5.445, 7.73, 13.139], ["Mo", 2.738, 3.876, 10.933], ["Mo", 10.02, 6.448, 10.953], ["Mo", 6.387, 1.299, 10.934], ["Mo", 5.488, 3.866, 10.939], ["Mo", 4.546, 6.454, 10.941], ["Mo", 0.911, 1.282, 10.936], ["Mo", 8.223, 3.871, 10.955], ["Mo", 7.296, 6.445, 10.933], ["Mo", 3.649, 1.29, 10.92], ["W", 3.025, 3.428, 17.784], ["W", 3.936, 6.018, 17.775], ["W", 2.115, 0.856, 17.761], ["W", 5.144, 1.696, 17.758], ["W", 6.059, 4.273, 17.777], ["W", 6.97, 6.864, 17.783], ["W", 10.022, 7.726, 17.779], ["W", 8.182, 2.566, 17.781], ["W", 9.103, 5.146, 17.791], ["W", 1.5, 2.995, 20.015], ["W", 2.415, 5.578, 20.021], ["W", 0.592, 0.418, 20.017], ["W", 3.63, 1.276, 20.016], ["W", 4.539, 3.854, 20.012], ["W", 5.457, 6.438, 20.013], ["W", 8.496, 7.297, 20.014], ["W", 6.667, 2.133, 20.017], ["W", 7.58, 4.714, 20.021], ["W", 8.191, 2.566, 22.26], ["W", 9.102, 5.146, 22.256], ["W", 10.014, 7.726, 22.26], ["W", 2.11, 0.846, 22.257], ["W", 3.022, 3.426, 22.262], ["W", 3.934, 6.006, 22.26], ["W", 6.973, 6.866, 22.262], ["W", 5.149, 1.706, 22.257], ["W", 6.061, 4.286, 22.26], ["Mo", 1.456, 3.072, 15.575], ["Mo", 2.429, 5.598, 15.572], ["Mo", 0.683, 0.496, 15.53], ["Mo", 3.634, 1.279, 15.465], ["Mo", 4.563, 3.874, 15.528], ["Mo", 5.431, 6.418, 15.532], ["Mo", 8.532, 7.216, 15.568], ["Mo", 6.581, 2.055, 15.526], ["Mo", 7.567, 4.692, 15.577]]}, "run_times": ["r²SCAN relaxation of a bulk crystal, in our DFT code, 2 runs (1 atoms): 4 to 5 s each on 8 vCPUs (AMD EPYC).", "r²SCAN relaxation of the bulk crystals on their common plane lattice, in our DFT code (1 atoms): 17 s on 16 vCPUs (AMD EPYC).", "search for the stack's forms with the learned potentials PET-MAD-XS and PET-MAD, 2 runs (90 atoms): 239 to 269 s each on 16 vCPUs (AMD EPYC, Intel Xeon).", "r²SCAN relaxation of the stack, in our DFT code, 4 runs (90 atoms): 282 to 2,811 s each on 16 vCPUs (AMD EPYC, Intel Xeon).", "r²SCAN single point, in our DFT code, 3 runs (45 to 90 atoms): 375 to 4,293 s each on 16 vCPUs (AMD EPYC, Intel Xeon).", "r²SCAN relaxation of one of the parted halves, in our DFT code, 2 runs (45 atoms): 46 to 47 s each on 16 vCPUs (AMD EPYC).", "PBEsol relaxation of a bulk crystal, in our DFT code, 2 runs (1 atoms): 4 to 6 s each on 8 vCPUs (AMD EPYC).", "PBEsol single point, in our DFT code, 3 runs (45 to 90 atoms): 472 to 682 s each on 16 vCPUs (AMD EPYC, Intel Xeon).", "RPBE relaxation of a bulk crystal, in our DFT code, 2 runs (1 atoms): 5 to 6 s each on 8 vCPUs (AMD EPYC).", "RPBE single point, in our DFT code, 3 runs (45 to 90 atoms): 207 to 1,699 s each on 16 vCPUs (AMD EPYC, Intel Xeon, Intel Xeon 6975P-C).", "r²SCAN transmission in our DFT code (180 atoms): 1,188 s on 32 vCPUs (AMD EPYC).", "PBEsol transmission in our DFT code (180 atoms): 2,134 s on 32 vCPUs (AMD EPYC 9755).", "LAK transmission in our DFT code (180 atoms): 2,905 s on 32 vCPUs (AMD EPYC 9755).", "PBEsol+SOC transmission in our DFT code (180 atoms): 526 s on one H100."]}